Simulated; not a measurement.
{"formula": "Ag2BiZnF8", "space_group": "P2/m", "property": "infrared spectrum", "method": {"name": "PBEsol+U (U = 5 eV on Ag), from the harmonic vibrations at Γ and the Born charges", "program": "dft", "known_error": "In our tests of r²SCAN on 200 measured infrared and Raman lines of 41 crystals, half of the frequencies were within 1.6% and nine in ten within 7%, soft ones worst, but no intensity was compared with a measurement; none of those tests was on a magnet or was in PBEsol+U."}, "notes": ["By symmetry, the optical modes are 5Ag + 3B1g + 4B2g + 3B3g, seen in Raman spectra alone; 6B1u + 6B2u + 5B3u, seen in infrared spectra alone; and Au, seen in neither.", "Only a few kinds of bond are examined in naming a mode's motion, so it may also stretch others.", "The lines are at their harmonic, transverse frequencies, and a negative one is imaginary. Stability away from Γ wasn't calculated. Intensities are areas, averaged over directions and for a mole of the formula as it's written. A relative one has the largest as 100, and is null where symmetry forbids the line. Brackets give the direction of the field that is absorbed. Only the main shares of the kinetic energy are given.", "The values leave out spin–orbit coupling.", "The remaining notes are on the crystal's structure and ground state.", "r²SCAN can choose the wrong magnetic order, or give one to a crystal that really has none."], "caution": "Some of these results are doubtful; see the notes after them.", "values": {"infrared_active_lines": 17, "strongest_line_cm-1": null}, "structure": {"cell": {"a": 4.47, "b": 7.002, "c": 5.442, "beta": 96.62}, "sites": [["Ag", "2i", 0, 0.2665, 0], ["Bi", "1g", 0.5, 0, 0.5], ["Zn", "1h", 0.5, 0.5, 0.5], ["F", "2m", 0.0495, 0, 0.2465], ["F", "2n", 0.1122, 0.5, 0.275], ["F", "4o", 0.4127, 0.2672, 0.7218]], "relaxed_in": "r²SCAN", "starting_structure": "a calculated one from the Alexandria database"}, "ground_state": {"method": "r²SCAN", "program": "dft", "energy_above_hull_meV_per_atom": 78, "magnetic_order": "ferromagnetic", "kind_of_order_is_decided_in_this_method": false}, "notes_on_the_results": {"notes": ["In r²SCAN the gap is under 0.3 eV, so the crystal was relaxed again in PBEsol+U, with a U of 5 eV on Ag. These results are for that crystal, and the structure that is given is the one from which it began. The new cell is 10.9% larger, with the space group Cmmm, and its gap on the k-mesh is 0.11 eV. Any axes, sites and symmetries in these results are that group's. In PBEsol+U the gap is only 0.09 eV, under our limit of 0.1 eV, below which the response to a field may not be converged. So the spectrum's numbers are only as calculated, and the instability is unsure too. None but the number of lines counts as a value.", "The mode at 365i cm⁻¹ would give the strongest line if its frequency were real.", "The Born charges, as means over directions and each element's atoms, are 1.86 for Ag, 3.48 for Bi, 2.90 for Zn and −1.26 for F. A line's dipole needn't follow from the mean Born charges, since their principal values run from 1.60 to 2.37 for Ag, from 2.82 to 4.70 for Bi, from 1.60 to 4.31 for Zn and from −7.89 to 5.76 for F.", "An imaginary frequency means that in PBEsol+U the crystal would distort along that vibration. Moving the atoms along the vibration at 365i cm⁻¹ would lower the space group to Cmm2.", "In PBEsol+U the crystal relaxed again into space group Cmmm, with a volume 11% larger than the given structure's. So the given structure's own values may differ.", "The remaining notes are on the crystal's structure and ground state.", "The magnetic order is undecided, since the lowest states are too close to rank with confidence.", "The gap depends on the order: in r²SCAN and on the same k-points, another state, with opposed spins and no net moment, has a gap that is 0.10 eV wider.", "Without a U, the gap in r²SCAN of a compound with moments on an open d shell can be several times too narrow."]}, "run_times": {"this_property": ["PBEsol+U single point, 4 runs (12 atoms, spin-polarised): from 7 s (32 k-points, light settings) to 9 s (60 k-points) on 4 vCPUs (AMD EPYC), summing to 33 s.", "PBEsol+U search for the lowest filling of the orbitals, 2 runs (12 atoms, spin-polarised, light settings): 5 s (20 k-points) and 10 s (3×3×3 k-mesh) on 4 vCPUs.", "PBEsol+U relaxation, 4 runs (12 atoms, spin-polarised): from 10 s (96 k-points, 2 steps) to 30 s (120 k-points, 13 steps) on 16 vCPUs (Intel Xeon), summing to 70 s.", "PBEsol+U single point with band energies, 3 runs (12 atoms, 500 k-points, spin-polarised): from 14 s (bands at 30 k-points) to 16 s (bands at 34 k-points) on 16 vCPUs (Intel Xeon), summing to 46 s.", "PBEsol+U DFPT Γ-point phonons, permittivity and Born charges with their ground state (12 atoms, 216 k-points, further k-points of its own for the field's response, spin-polarised): 3.2 min on 16 vCPUs (Intel Xeon).", "Together these used 85 vCPU-minutes."]}}